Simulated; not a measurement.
{"formula": "Sr11Bi10", "space_group": "I4/mmm", "property": "magnetic ground state among collinear orders", "method": {"name": "r²SCAN+rVV10", "program": "dft", "known_error": "On metals with no moment on V to Ni or in an f shell in our tests, it told rightly whether a magnet has a net moment or is an antiferromagnet in 4 of 7, gave moments to 7 of 18 that have no magnetic order, and made weak magnets' moments several times too large. Its competing phases and elements may have used any of our builds. Put on one zero, their energies agreed within 0.13 meV per atom in nine of ten, but about one magnetic run in fifty ended in another state."}, "notes": ["The moments are spins alone, and a site's is that within a sphere whose radius is about 0.4 of its atom's shortest bond.", "A label such as Bi3 counts that element's sites, in the structure's order.", "The values with spin–orbit coupling rest on a further run, with no atom moved and the spins started along c. All the others leave it out.", "The polarisation is averaged over about 0.1 eV."], "caution": "Some of these results are doubtful; see the notes after them.", "values": {"magnetic_order": "ferromagnetic", "kind_of_order_is_decided_in_this_method": false, "net_moment_μB_per_formula_unit": 0.78, "magnetisation_T": 0.012, "site_moments_μB": {"Bi3": 0.12}, "spin_polarisation_at_fermi_level_percent": 13, "with_spin_orbit": {"net_spin_moment_μB_per_formula_unit": 0.0}, "without_it_on_the_same_k_points": {"net_spin_moment_μB_per_formula_unit": 0.67}, "list_of_orders": [{"order": "parallel spins", "energy_meV_per_magnetic_atom": -7.9}, {"order": "no moments", "energy_meV_per_magnetic_atom": 0}]}, "structure": {"cell": {"a": 12.833, "c": 18.338}, "sites": [["Sr", "4e", 0, 0, 0.3377], ["Sr", "8h", 0.1657, 0.1657, 0], ["Sr", "16n", 0, 0.2511, 0.1896], ["Sr", "16n", 0, 0.3392, 0.3966], ["Bi", "4d", 0, 0.5, 0.25], ["Bi", "4e", 0, 0, 0.1267], ["Bi", "8h", 0.3759, 0.3759, 0], ["Bi", "8i", 0.3489, 0, 0], ["Bi", "16m", 0.2068, 0.2068, 0.3254]], "relaxed_in": "r²SCAN+rVV10", "starting_structure": "a calculated one from the Materials Project"}, "ground_state": {"method": "r²SCAN+rVV10", "program": "dft", "energy_above_hull_meV_per_atom": 0}, "notes_on_the_results": {"notes": ["By their coarse meshes of k-points, the list's energies can be several meV off.", "The magnetic order is undecided, since a rougher run with opposed spins, which are slight within the atomic spheres, ended near or below parallel spins and wasn't followed up. The values are for the lowest of the other states. DFT often gives a metal weak moments that the real one lacks, so this one's may not be real.", "No state is clearly lower than this one, of those found from five collinear starts. The list's distances and energies, per magnetic atom, are from rougher runs with fewer k-points, on the structure relaxed from parallel spins. With the two compared states relaxed and with the full k-points, the best other state lies 9.5 meV per magnetic atom higher. One rougher run, whose opposed spins are slight within the atomic spheres, ended 1.8 meV per magnetic atom below parallel spins, and isn't counted among the other states. So parallel spins may lead by less or not at all. The atoms that count as magnetic here are 1/5 of the Bi.", "Its states at the Fermi level have no value with spin–orbit coupling, since the ground state and the further runs with it and without it don't all have the same net moment, which may or may not be the coupling's doing.", "The moments vanish in a run with spin–orbit coupling, so the magnetic order that is given may exist only without it."]}}